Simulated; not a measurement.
{"property": "adsorption energy", "adsorbate": "HBr", "adsorbate_name": "hydrogen bromide", "adsorbate_formula": "HBr", "surface": "bare NiO(100)", "series": ["Adsorption of the hydrogen halides on bare NiO(100), changing the halogen", "Adsorption of HBr on bare oxides, changing the oxide"], "definition": "The energy of the slab with one adsorbate, less those of the relaxed clean slab and the free adsorbate, so that a negative one means binding. It has no zero-point, thermal or spin–orbit term.", "method": "Plane-wave PAW DFT, with a dipole correction and Gaussian smearing of 0.01 eV, extrapolated to none. r²SCAN+rVV10 relaxed the slabs at a cutoff of 570 eV with the Γ point. rev-vdW-DF2, RPBE-D3 and HSE06-D3 are self-consistent single points on those structures, at 510 eV. D3 is the dftd3 library's, with zero damping for RPBE and Becke–Johnson damping for HSE06. The free adsorbate is in a box, at Γ. The DFT code's cutoffs are the middle of a smooth edge, and its single points have its search for lower electronic states. Its runs with the adsorbate are spin-polarised, with a free moment.", "slab": "The slab was cut from the bulk crystal, with 3 planes, of which the lowest is held. Its (111) planes of Ni have opposed moments, and the lattice is cubic, at that state's relaxed volume. Its back is bare and relaxed. Its cell has 48 Ni and 48 O, and one adsorbate on one side, which is 0.73 per nm².", "search": "The learned potential PET-MAD with D3 and another learned potential proposed poses from 208 starts and 24 further moves. DFT took a few steps in 17 trials, and went on to relax 9. The search was for the whole molecule, and didn't look for its reactions, whose products may lie much lower. Starts were put in contact, so a barrier may lie between the gas and a structure here.", "known_errors": "Against 25 measured energies of small molecules on bare MgO, TiO₂ and ZnO, r²SCAN+rVV10 passed our check. It missed them by 0.12 eV on average (20% of their mean), always binding too strongly, and changes between like cases by 0.08 eV (23%). The other methods' errors in the energies were 9% in rev-vdW-DF2, 17% in RPBE-D3, 24% in HSE06-D3 and 19% in ωB97M-V. None of those adsorbates split or took the slab's atoms, so this case counts as unchecked. In 76 adsorptions of molecules on silicon and, less often, its oxide and nitride, mostly weak ones, the mean differences from our values corrected to CCSD(T) were 8% (0.05 eV) for r²SCAN+rVV10, 10% for rev-vdW-DF2, 12% for ωB97M-V, 15% for RPBE-D3 and 17% for HSE06-D3. In 70 random cases, two searches that were at least as thorough as this one differed by over 0.05 eV in five (by up to 1.2 eV, or about 50%), and in a sixth only one of them found a minimum with the molecule whole. So a lower structure is missed in a few per cent or more. In 25 cases, 1.3 to 2 times the area moved the energy by 0.02 eV on average (1%), and 0.19 at most. In 27 cases on nine crystalline faces, a slab half as thick again moved it by 0.01 eV on average (1%) and 0.08 at most, but on rutile TiO₂(110) the thickness moved it by up to 0.3 eV (12%).", "notes": ["No Hubbard U is applied to Ni."], "outcome": "No start stayed whole when DFT relaxed it, even one that began with no bond to the surface, so there is no value for the whole adsorbate. The rest is for the lowest product of those starts or of the same at other sites, which needn't be the lowest that there is.", "energy_of_that_product_eV": {"r²SCAN+rVV10": -1.45, "rev-vdW-DF2": -1.29, "RPBE-D3": -1.38, "HSE06-D3": -1.54}, "agreement": "The 4 functionals agree on the sign. They span 0.25 eV, or 17% of r²SCAN+rVV10's value.", "in_r²SCAN+rVV10": {"geometry": {"about": "A bond here is a distance within 0.4 Å of the sum of two covalent radii, or 0.3 Å with H.", "binding": "It is split into Br (bonded to the surface's Ni) and H (bonded to the surface's O). Within the adsorbate 1 Br–H bond opened.", "bonds_to_the_surface": {"adsorbate Br to surface Ni (which had bonds to 5 O)": {"ang": [2.44], "bond_index_ICOBI": [0.36]}, "adsorbate H to surface O (which had bonds to 5 Ni)": {"ang": [1.0], "bond_index_ICOBI": [0.68]}}, "hydrogen_bonds_ang": [{"surface O–H···Br": 2.15}], "height_of_its_lowest_Br_over_the_outermost_Ni_and_O_ang": 2.55, "largest_move_in_the_slab_but_for_H_ang": {"O": 0.25}, "shortest_distance_to_its_periodic_images_ang": 10.72}, "rVV10's_term_within_the_whole_eV": -0.17, "bader_charges_e": {"net_on_the_adsorbate's_atoms": -0.05, "at_its_closest_bonds_before_and_after": {"adsorbate Br": [-0.13, -0.64], "surface Ni (which had bonds to 5 O)": [1.25, 1.2], "adsorbate H": [0.13, 0.58], "surface O (which had bonds to 5 Ni)": [-1.25, -1.29]}}, "dipole_of_the_free_adsorbate_debye": 0.83, "shift_of_the_vacuum_level_on_adsorption_eV": 0.81, "moments_muB": {"free_adsorbate": 0.0, "clean_slab": 0.0, "slab_with_the_adsorbate": 0.0, "of_which_on_the_adsorbate_by_hirshfeld": -0.07, "sum_of_the_slab's_atoms'_sizes_clean_and_covered": [77.9, 78.0]}, "structure": {"about": "In Å, from the slab's nearest atom, with z along the outward normal.", "cell_ang": [[11.737, 0.0, 0.0], [0.0, 11.737, 0.0], [0.0, 0.0, 21.0]], "adsorbate": ["Br 1.38 -1.36 2.34", "H 0.21 -0.21 0.95"], "nearest_atoms_of_the_slab": ["O 0.00 0.00 0.00", "Ni 1.65 -1.64 -0.07", "Ni 1.62 1.42 -0.21", "Ni -1.43 -1.61 -0.22", "Ni -1.45 1.44 -0.20", "O 0.07 -3.04 -0.25", "O 3.05 -0.07 -0.25", "Ni 0.12 -0.11 -2.29", "O 0.10 2.85 -0.20", "O -2.85 -0.10 -0.20", "O 3.07 -3.07 -0.24", "O 1.56 -1.55 -2.23", "O -1.34 -1.54 -2.25", "O 1.55 1.36 -2.25", "O -1.33 1.35 -2.25"]}}, "orbital_levels_from_the_vacuum_eV": {"about": "A thin slab's edges differ from a thick crystal's, and may be those of either face. An empty level within 1.2 eV of the vacuum is left out.", "r²SCAN+rVV10": {"clean_slab_over_the_whole_zone": {"highest_filled": -4.78, "lowest_empty": -2.9}, "free_adsorbate": {"highest_filled": -7.74}, "with_the_adsorbate_on_the_mesh": {"highest_filled": -5.52, "lowest_empty": -3.72, "shares_of_those_on_the_adsorbate": [0.0, 0.0]}}, "HSE06": {"clean_slab_over_the_whole_zone": {"highest_filled": -5.59, "lowest_empty": -2.0}, "free_adsorbate": {"highest_filled": -8.37}, "with_the_adsorbate_on_the_mesh": {"highest_filled": -6.45, "lowest_empty": -2.84, "shares_of_those_on_the_adsorbate": [0.14, 0.02]}}}, "runs_below": "They are those on the slab with its adsorbate, and any that ran out of memory. The references' had like inputs, and are left out with their warnings. The first steps were stopped after six on purpose, which the DFT code can call a failure.", "run_times": ["relaxations with a learned potential, and not DFT (98 atoms): 24 s on one shared H100.", "search for poses with the learned potential PET-MAD-S 1.6.0 and D3 (98 atoms): 729 s on 16 vCPUs (AMD EPYC).", "r²SCAN+rVV10 first steps from several poses in the DFT code, 5 runs (98 atoms): 280 to 856 s each on 8 vCPUs (AMD EPYC, Intel Xeon).", "r²SCAN+rVV10 relaxation, 9 runs (98 atoms): 97 to 829 s each on 8 vCPUs (AMD EPYC, Intel Xeon).", "r²SCAN+rVV10 single point (98 atoms): 818 s on 8 vCPUs (Intel Xeon).", "rev-vdW-DF2 and RPBE single points (98 atoms): 322 s on 8 vCPUs (Intel Xeon).", "HSE06 single point (98 atoms): 1,845 s on 8 vCPUs (Intel Xeon)."]}